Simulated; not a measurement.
{"formula": "Mg3ZnGa2", "space_group": "Cmmm", "property": "electric field gradients and quadrupole couplings", "method": {"name": "r²SCAN", "program": "dft", "known_error": "In our tests on 74 crystals, 83 quadrupole couplings of various elements lay typically 10% from the measured ones, and within 25% four times in five, though small ones can be far off."}, "notes": ["The gradients are for atoms at rest. Vzz is the tensor's principal value of largest size. A coupling is the size of eQVzz/h, for the isotope's tabulated quadrupole moment Q (Stone, IAEA, INDC(NDS)-0833, 2021). A site's number counts its element's sites in the structure's order."], "caution": "Some of these results are doubtful; see the notes after them.", "structure": {"cell": {"a": 4.233, "b": 12.728, "c": 4.021}, "sites": [["Mg", "2a", 0, 0, 0], ["Mg", "4i", 0, 0.3338, 0], ["Zn", "2c", 0.5, 0, 0.5], ["Ga", "4j", 0, 0.1652, 0.5]], "relaxed_in": "r²SCAN", "starting_structure": "a calculated one from the Alexandria database"}, "values": {"sites": {"Mg1": {"Vzz_1e21_V_per_m2": 0.14, "asymmetry": 0.97, "isotope": "25Mg", "quadrupole_coupling_size_MHz": 0.696, "highest_NQR_line_MHz": 0.185}, "Mg2": {"Vzz_1e21_V_per_m2": 0.1, "asymmetry": 0.5, "isotope": "25Mg", "quadrupole_coupling_size_MHz": 0.504, "highest_NQR_line_MHz": 0.145}, "Zn": {"Vzz_1e21_V_per_m2": -0.66, "asymmetry": 0.36, "isotope": "67Zn", "quadrupole_coupling_size_MHz": 1.94, "highest_NQR_line_MHz": 0.569}, "Ga": {"Vzz_1e21_V_per_m2": -3.02, "asymmetry": 0.09, "Vzz_axis": "along c", "isotope": "69Ga", "quadrupole_coupling_size_MHz": 12.5, "highest_NQR_line_MHz": 6.24}}}, "ground_state": {"method": "r²SCAN", "program": "dft", "energy_above_hull_meV_per_atom": 63, "magnetic_order": "none"}, "notes_on_the_results": {"notes": ["By Löwdin's projections, Ga's p orbital along the axis of Vzz holds 1.17 electrons, and the two across it 0.99 each on average. These counts move charge from anions to cations, so they compare only between sites with like neighbours, and to about 0.03 electron. In our tests an imbalance of under 0.2 electron followed the gradient poorly.", "At Mg1, Mg2 and Zn, a coarser mesh of k-points may change the gradient by up to a quarter, or by 0.04 × 10²¹ V/m² where it is small.", "Where the asymmetry is near 1, Vzz's sign and axis say little."]}, "run_times": {"this_property": ["r²SCAN single point with electric field gradients (6 atoms, 3,900 k-points): 16 s on 16 vCPUs (AMD EPYC).", "r²SCAN single point with electric field gradients (6 atoms, 1,728 k-points): 23 s on 4 vCPUs (AMD EPYC).", "r²SCAN single point (6 atoms, 768 k-points): 21 s on 4 vCPUs (AMD EPYC).", "Together these used 7.2 vCPU-minutes."]}}